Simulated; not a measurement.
{"formula": "Ba7AgBi2O2", "space_group": "I4/mmm", "property": "electric field gradients and quadrupole couplings", "method": {"name": "r²SCAN+rVV10", "program": "dft", "known_error": "In our tests on 74 crystals, none a known magnet or with a U, 83 quadrupole couplings lay typically 10% from the measured ones, but small ones can be far off, and in four salts with nearly degenerate d orbitals Fe's Mössbauer splittings were mostly 1.6 to 3 times too large."}, "notes": ["The gradients are for atoms at rest. Vzz is the tensor's principal value of largest size. A coupling is the size of eQVzz/h, for the isotope's tabulated quadrupole moment Q (Stone, IAEA, INDC(NDS)-0833, 2021, and for Bi arXiv:2503.19488). A site's number counts its element's sites in the structure's order. The gradients are calculated with harder PAW data than usual, which can change the gradients at elements other than Bi by about a tenth.", "Spin–orbit coupling is left out, which can move the gradients at and beside Bi. In our tests it moved some heavy elements' by next to nothing, and Bi's in Bi₂Se₃ by over half.", "At Ba1, Ba2, Ba3, Ag and O, a coarser mesh of k-points may change the gradient by up to a quarter, or by 0.04 × 10²¹ V/m² where it is small.", "The remaining notes are on the crystal's structure and ground state.", "r²SCAN+rVV10 can give a metal moments that are too large, or that the real one lacks, and can choose the wrong order."], "caution": "The crystal's structure or ground state is in some doubt; see the notes after the results.", "values": {"sites": {"Ba1": {"Vzz_1e21_V_per_m2": -12.8, "asymmetry": 0.43, "isotope": "137Ba", "quadrupole_coupling_size_MHz": 73.1, "highest_NQR_line_MHz": 37.6}, "Ba2": {"Vzz_1e21_V_per_m2": -2.74, "asymmetry": 0.16, "isotope": "137Ba", "quadrupole_coupling_size_MHz": 15.6, "highest_NQR_line_MHz": 7.85}, "Ba3": {"Vzz_1e21_V_per_m2": -17.5, "asymmetry": 0.14, "isotope": "137Ba", "quadrupole_coupling_size_MHz": 99.7, "highest_NQR_line_MHz": 50.0}, "Ag": {"Vzz_1e21_V_per_m2": 3.27, "asymmetry": 0.04}, "Bi": {"Vzz_1e21_V_per_m2": -11.4, "asymmetry": 0.09, "Vzz_axis": "along c (towards a neighbouring Ba)", "isotope": "209Bi", "quadrupole_coupling_size_MHz": 116, "highest_NQR_line_MHz": 19.4}, "O": {"Vzz_1e21_V_per_m2": 2.79, "asymmetry": 0.15, "isotope": "17O", "quadrupole_coupling_size_MHz": 1.73, "highest_NQR_line_MHz": 0.516}}}, "structure": {"cell": {"a": 5.34, "c": 29.256}, "sites": [["Ba", "2a", 0, 0, 0], ["Ba", "4e", 0, 0, 0.1994], ["Ba", "8g", 0, 0.5, 0.0945], ["Ag", "2b", 0, 0, 0.5], ["Bi", "4e", 0, 0, 0.3207], ["O", "4e", 0, 0, 0.0949]], "relaxed_in": "r²SCAN+rVV10", "starting_structure": "a calculated one from the Alexandria database"}, "ground_state": {"method": "r²SCAN+rVV10", "program": "dft", "energy_above_hull_meV_per_atom": 41, "magnetic_order": "antiferromagnetic"}, "notes_on_the_results": {"notes": ["By Löwdin's projections, Bi's p orbital along the axis of Vzz holds 1.32 electrons, and the two across it 1.30 each on average. These counts move charge from anions to cations, so they compare only between sites with like neighbours, and to about 0.03 electron. In our tests an imbalance of under 0.2 electron followed the gradient poorly.", "The gradients are those of the magnetic state, whose order, uneven filling of the orbitals or slight distortion can give a site a gradient or an asymmetry that the structure's symmetry forbids. Where it makes a site's atoms differ, the largest is given. Vzz runs from −17.5 to −16.5 at Ba3. An NQR line leaves out the hyperfine field of that order, which would split it.", "The remaining notes are on the crystal's structure and ground state.", "In its magnetic order, a distortion strains the crystal by up to 0.3% and shifts atoms by up to 0.02 Å, which is averaged out in the structure that is given.", "The ground state's bands, in r²SCAN+rVV10, touch or overlap only slightly, and that functional can close a real gap."]}, "run_times": {"this_property": ["r²SCAN+rVV10 single point with electric field gradients (24 atoms, 240 k-points, spin-polarised, 800 eV cutoff): 5.7 min on 32 vCPUs (AMD EPYC).", "r²SCAN+rVV10 single point with electric field gradients (24 atoms, 144 k-points, spin-polarised, 800 eV cutoff): 13 min on 16 vCPUs (AMD EPYC).", "r²SCAN+rVV10 single point (24 atoms, 144 k-points, spin-polarised): 3.4 min on 16 vCPUs (AMD EPYC).", "Together these used 7.3 vCPU-hours."]}}